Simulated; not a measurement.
{"film": "amorphous SiOₓ with x = 1.5", "guest": "Co", "charge": "0", "method": "Plane-wave PAW DFT in our DFT code, at Γ, in fixed periodic cells with one added atom of the guest. Many starts were proposed by a learned potential, and r²SCAN found every structure here, with a cutoff of 330 eV, coarse grids and a held total spin. Energies are single points at those structures, with a free spin and the program's search for lower electronic states, in r²SCAN, r²SCAN+rVV10 and PBEsol at 570 eV, and in HSE06 and DD-PBE0 at 510 eV. (The cutoffs are smooth, and the program's warnings quote their upper ends, 10% higher.) Another method may prefer another site, spin or path than r²SCAN's. DD-PBE0 is PBE0 with 1/ε∞ of exact exchange, here 0.39. A full shell with a wide gap was tested for a magnetic state only in r²SCAN. There is no spin–orbit coupling, and no thermal or zero-point term. A cell's highest filled and lowest empty Kohn–Sham levels are given where they lie at the guest, shifted for its images, which can put them outside the gap.", "cells": "The film is modelled by 5 periodic cells, with no surface, which were chosen from 12 for a low energy and a wide gap. Each was built from chosen groups, with no dangling bond, by Wooten, Winer and Weaire's bond switching on our own rough springs, at a chosen 2.2 g/cm³, so its chemistry is assumed, and a deposited film has more defects. The learned potential PET-MAD-S 1.6 then relaxed each, with or without a brief anneal, and kept whichever of 60 or more local disturbances lowered it, and r²SCAN+rVV10 relaxed it to zero stress. This record uses 2 of them.", "check_against_measurements": "This film and charge haven't been checked. In the method's main check, which it missed, singly charged ions' barriers in SiO₂ and As₂Se₃ were about a quarter too low. Six looser comparisons were from 56% too low to 31% too high, and four disputed or doubtful measurements were missed by factors of 2 to 9.", "known_errors": "Cells' barriers scatter by a median 21% of their mean. A missed chain leaves a barrier too high, and a missed site too low. Searched twice as hard from another seed, 11 barriers under 2.8 eV moved by a mean of 7% (37% at worst). Higher ones are usually too high: 11 moved by a mean of 12% (39% at worst), mostly downwards. The RPA, at r²SCAN's structures, differed from 113 full shells' barriers by a mean of 4%, and VASP's r²SCAN from 14 barriers by 1%. In cells four times as large, 9 barriers at charge +1 moved by a mean of 1.4%, and 3 other saddles weren't found again. Real films have rarer and deeper traps, and other defects, than a few small cells do.", "film_alone": {"atoms_in_a_cell": {"Si": 44, "O": 66}, "density_g_per_cm3": 2.22, "r²SCAN_permittivity_at_Γ_as_a_median_of_three_cells": {"static": 4.45, "optical": 2.58}, "gap_at_Γ_eV": {"r²SCAN": 3.25, "r²SCAN+rVV10": 3.2, "PBEsol": 2.83, "HSE06": 4.02, "DD-PBE0": 5.84}}, "definitions": "A cell's barrier is the highest top on the lowest chain of hops found that takes the guest from its lowest site to a site at least 10 Å away, and counts from the lowest site. The search, in r²SCAN, pulled the guest from the low sites in many directions, ran elastic bands between some of them, converged the saddles that mattered, and relaxed to both sides of each. The other methods were run only at the first site and r²SCAN's one or two highest tops, so they can miss their own highest. It's that atom's own barrier, with no field and no other defect. The charge is the whole cell's, and the barrier has no correction for its images. The film's strain energy is that of its atoms as they stand, with the guest taken away, over the untouched film. Its lasting change compares the last site with the first, each emptied and relaxed. Two of the film's atoms count as bonded up to 0.33 Å over their covalent radii's sum, unless both are Si, Ge, B or P and they share two or more N, O or C neighbours. A bond is listed as broken or made only if their distance also changes by over 0.5 Å, and a metal's contacts with metals, Si or Ge aren't listed.", "this_charge's_mean_energy_over_the_stablest_at_mid-gap_eV": {"r²SCAN": 0.0, "HSE06": 0.0}, "mean_barrier_eV": {"r²SCAN": 1.77, "r²SCAN+rVV10": 1.75, "PBEsol": 2.0, "HSE06": 1.54, "DD-PBE0": 1.35}, "methods_spread_percent_of_r²SCAN's": 37, "methods_agree_on_the_cells'_order": false, "rates": {"about": "log₁₀ of the rate a second of such a move, from each method's mean barrier, with an assumed prefactor of 10¹³ a second, no field, and the film and the charge unchanged. An error of 0.2 eV is 1.5 powers of ten at 400 °C.", "100 °C": {"r²SCAN": -10.9, "r²SCAN+rVV10": -10.6, "PBEsol": -14.0, "HSE06": -7.8, "DD-PBE0": -5.2, "r²SCAN's_slowest_and_fastest_cells": [-14.5, -7.4]}, "400 °C": {"r²SCAN": -0.3, "r²SCAN+rVV10": -0.1, "PBEsol": -2.0, "HSE06": 1.5, "DD-PBE0": 2.9, "r²SCAN's_slowest_and_fastest_cells": [-2.2, 1.7]}}, "by_cell": {"cell 1": {"search": "210 pulls and 8 bands met 93 sites and 25 converged saddles, in 8,786 force calls, of which the last 3,781 gained little or nothing.", "barrier_eV": {"r²SCAN": 1.51, "r²SCAN+rVV10": 1.46, "PBEsol": 1.81, "HSE06": 1.51, "DD-PBE0": 1.56}, "r²SCAN": {"lowest_site": {"film's_bonds_changed": {"broken": {"Si–Si": 2}, "made": {"Si–Si": 1}}, "neighbours_Å": "Si 2.20, Si 2.21, Si 2.24, Si 2.25, Si 2.30", "cell's_moment_μB": 1.0, "guest's_Hirshfeld_moment_μB": 1.1, "highest_filled_level": {"over_the_film's_valence_edge_eV": 0.56, "share_on_the_guest": 0.25}, "lowest_empty_level": {"over_the_film's_valence_edge_eV": 1.83, "share_on_the_guest": 0.91}, "film's_strain_energy_eV": 3.36, "atoms_within_3.6_Å_of_the_guest_xyz": "Si 2.12 0.29 -0.50; Si -1.59 1.44 0.51; Si -1.61 -1.49 0.47; Si 0.29 -1.92 -1.14; Si 0.57 2.22 0.02; O -0.75 -2.77 -0.19; O -0.33 -1.64 -2.64; O -2.63 1.74 -0.72; O 3.30 -0.25 0.48; O -1.97 -1.85 2.04; O -3.10 -1.51 -0.27; O 2.88 0.65 -1.89; O 1.61 -2.82 -1.33; O -2.27 1.88 1.93"}, "highest_top": {"distance_from_the_lowest_site_Å": 4.5, "film's_bonds_changed_since_then": {"broken": {"Si–Si": 1}, "made": {"Si–Si": 2}}, "neighbours_Å": "O 2.05, O 2.23", "cell's_moment_μB": 1.0, "guest's_Hirshfeld_moment_μB": 1.54, "highest_filled_level": {"over_the_film's_valence_edge_eV": 2.28, "share_on_the_guest": 0.5}, "film's_strain_energy_eV": 0.25, "atoms_within_3.6_Å_of_the_guest_xyz": "O -1.10 -1.73 0.08; O -0.08 2.20 0.38; O 2.40 0.86 0.22; O 0.29 0.63 2.56; Si -0.68 1.78 1.90; Si -0.28 -2.46 -1.20; O -0.56 -1.55 -2.55; Si 1.98 -2.16 -0.80; Si 2.91 -0.04 -1.08; Si -2.77 -1.59 0.39; O -1.31 1.04 -2.78; O -3.04 -0.48 1.58; Si -2.87 1.15 1.56; Si -1.76 -0.53 -2.98"}, "hops": [{"top_eV": 0.94, "top_is": "the highest point of a pull or a band, as no saddle converged", "neighbours_at_the_top_Å": "Si 2.21, O 2.21, Si 2.26, Si 2.31, Si 2.34, Si 2.50", "next_site_eV": 0.55, "neighbours_there_Å": "Si 2.06, O 2.11, Si 2.18, Si 2.21", "guest_moves_Å": 1.6, "film's_largest_move_Å": 0.9}, {"top_eV": 1.09, "neighbours_at_the_top_Å": "O 2.10, O 2.19, Si 2.22, Si 2.26, Si 2.44, Si 2.50, Si 2.60", "next_site_eV": 0.6, "neighbours_there_Å": "O 1.93, O 1.98, Si 2.15, Si 2.25, Si 2.31", "guest_moves_Å": 1.9, "film's_largest_move_Å": 0.8}, {"top_eV": 0.99, "top_is": "the highest point of a pull or a band, as no saddle converged", "neighbours_at_the_top_Å": "O 2.06, O 2.08, O 2.12, Si 2.44, Si 2.75", "next_site_eV": 0.82, "neighbours_there_Å": "O 2.04, O 2.08, O 2.29, Si 2.87", "guest_moves_Å": 1.5, "film's_largest_move_Å": 0.4}, {"top_eV": 1.51, "neighbours_at_the_top_Å": "O 2.05, O 2.23", "next_site_eV": 0.85, "neighbours_there_Å": "O 1.97, O 1.98, Si 2.34, O 2.44, Si 2.64", "guest_moves_Å": 4.7, "film's_largest_move_Å": 0.3, "lesser_sites_passed": 4}, {"top_eV": 1.48, "neighbours_at_the_top_Å": "O 1.97, Si 2.09, Si 2.17, Si 2.19", "next_site_eV": 0.6, "neighbours_there_Å": "O 2.07, Si 2.15, Si 2.16, Si 2.79", "guest_moves_Å": 3.0, "film's_largest_move_Å": 0.8}, {"top_eV": 0.85, "neighbours_at_the_top_Å": "Si 2.14, Si 2.16, O 2.27, O 2.30", "next_site_eV": 0.56, "neighbours_there_Å": "O 2.12, Si 2.12, Si 2.18, O 2.27", "guest_moves_Å": 1.6, "film's_largest_move_Å": 0.3}], "film's_bonds_changed_at_the_end": {"broken": {"Si–Si": 1}, "made": {"Si–Si": 2}}, "lasting_change_in_the_film_eV": 0.0}}, "cell 2": {"search": "205 pulls and 14 bands met 138 sites and 31 converged saddles, in 12,430 force calls, of which the last 4,174 gained little or nothing.", "barrier_eV": {"r²SCAN": 2.03, "r²SCAN+rVV10": 2.05, "PBEsol": 2.2, "HSE06": 1.57, "DD-PBE0": 1.13}, "r²SCAN": {"lowest_site": {"film's_bonds_changed": {"broken": {"Si–Si": 2}}, "neighbours_Å": "Si 2.06, Si 2.08, Si 2.25, Si 2.38", "cell's_moment_μB": 1.0, "guest's_Hirshfeld_moment_μB": 0.85, "highest_filled_level": {"over_the_film's_valence_edge_eV": 0.34, "share_on_the_guest": 0.3}, "lowest_empty_level": {"over_the_film's_valence_edge_eV": 1.79, "share_on_the_guest": 0.59}, "film's_strain_energy_eV": 3.58, "atoms_within_3.6_Å_of_the_guest_xyz": "Si 0.56 -1.80 -0.83; Si -0.73 0.67 -1.83; Si 0.35 -1.02 1.97; Si -2.35 -0.13 0.35; O 2.31 1.09 0.51; Si 2.31 0.26 1.96; O -0.53 -2.94 -1.00; O -1.26 2.21 -2.03; O -2.68 -0.10 1.98; O -1.37 -0.22 -3.04; O 1.90 -2.39 -1.49; O -0.77 3.35 0.39; O -3.24 -1.40 -0.23; O 1.06 -2.48 2.35; O -0.28 2.32 2.71; Si -1.61 -0.45 3.17"}, "highest_top": {"distance_from_the_lowest_site_Å": 8.8, "film's_bonds_changed_since_then": {"made": {"Si–Si": 3}}, "neighbours_Å": "O 1.94, O 2.08, O 2.18, Si 2.76", "cell's_moment_μB": 1.0, "guest's_Hirshfeld_moment_μB": 1.46, "highest_filled_level": {"over_the_film's_valence_edge_eV": 1.74, "share_on_the_guest": 0.55}, "film's_strain_energy_eV": 0.86, "atoms_within_3.6_Å_of_the_guest_xyz": "O -0.28 -0.71 1.79; O -0.52 0.95 -1.77; O 1.89 0.33 -1.03; Si 0.71 0.66 2.18; Si -1.47 1.85 -0.72; Si 2.38 0.81 0.55; Si 1.03 0.88 -2.30; Si -0.46 2.40 1.27; O -2.74 0.88 -0.38; Si -0.37 -2.34 1.77; O 0.61 -2.88 0.59"}, "hops": [{"top_eV": 1.45, "top_is": "the highest point of a pull or a band, as no saddle converged", "neighbours_at_the_top_Å": "O 1.95, Si 2.12, Si 2.14", "next_site_eV": 1.16, "neighbours_there_Å": "O 2.06, Si 2.11, Si 2.18", "guest_moves_Å": 3.9, "film's_largest_move_Å": 1.1, "lesser_sites_passed": 3}, {"top_eV": 1.69, "top_is": "the highest point of a pull or a band, as no saddle converged", "neighbours_at_the_top_Å": "O 2.00, Si 2.09, Si 2.12, O 2.30, O 2.43, Si 2.57", "next_site_eV": 0.81, "neighbours_there_Å": "O 2.09, Si 2.17, Si 2.19, O 2.34, O 2.48", "guest_moves_Å": 3.4, "film's_largest_move_Å": 0.9, "lesser_sites_passed": 1}, {"top_eV": 1.4, "neighbours_at_the_top_Å": "O 1.94, O 1.98, Si 2.62, Si 2.85", "next_site_eV": 0.41, "neighbours_there_Å": "O 1.97, Si 2.14, Si 2.17", "guest_moves_Å": 1.7, "film's_largest_move_Å": 1.2, "lesser_sites_passed": 1}, {"top_eV": 1.11, "neighbours_at_the_top_Å": "Si 2.30, Si 2.39, Si 2.41, Si 2.54", "next_site_eV": 0.8, "neighbours_there_Å": "O 2.12, Si 2.14, Si 2.17", "guest_moves_Å": 1.6, "film's_largest_move_Å": 1.0}, {"top_eV": 1.99, "neighbours_at_the_top_Å": "O 1.97, O 2.08, Si 2.28, Si 2.29", "next_site_eV": 1.37, "neighbours_there_Å": "O 1.90, O 2.05, O 2.16, Si 2.71", "guest_moves_Å": 4.3, "film's_largest_move_Å": 1.0, "lesser_sites_passed": 5}, {"top_eV": 2.03, "neighbours_at_the_top_Å": "O 1.94, O 2.08, O 2.18, Si 2.76", "next_site_eV": 1.11, "neighbours_there_Å": "O 1.95, Si 2.21, Si 2.23, O 2.31, Si 2.40", "guest_moves_Å": 4.2, "film's_largest_move_Å": 1.4, "lesser_sites_passed": 3}], "film's_bonds_changed_at_the_end": {"made": {"Si–Si": 1}}, "lasting_change_in_the_film_eV": 0.0}}}, "doubts": ["Some of these results are doubtful; see the notes after them."], "notes_on_the_results": {"doubts": ["At the highest top in cell 1, the program questions the state or energy in PBEsol (changed_orbitals).", "At the highest top in cell 2, the program questions the state or energy in PBEsol (changed_orbitals)."]}, "run_times": ["further relaxations at one charge, in r²SCAN at the searches' cutoff, in our DFT code (111 atoms): 233 s on one H100.", "a stretch of the search for hops, in r²SCAN at the searches' cutoff, in our DFT code, 2 runs (111 atoms): 2,768 to 3,861 s each on one H100.", "single points in r²SCAN, with the search for lower states, in our DFT code, 6 runs (110 to 111 atoms): 149 to 1,108 s each on 8 vCPUs (AMD EPYC, Intel Xeon).", "single points in r²SCAN, then r²SCAN+rVV10, then PBEsol, with the search for lower states, in our DFT code, 6 runs (111 atoms): 175 to 674 s each on 8 vCPUs (AMD EPYC, Intel Xeon).", "single points in HSE06, then DD-PBE0, with the search for lower states, in our DFT code, 6 runs (111 atoms): 30 to 55 s each on one H100.", "relaxations of the film with the guest taken out, in r²SCAN at the searches' cutoff, in our DFT code, 2 runs (110 atoms): 161 to 261 s each on 4 vCPUs (AMD EPYC 9755).", "further relaxations at one charge, in r²SCAN at the searches' cutoff, in our DFT code (111 atoms): 3,550 s on 16 vCPUs (Intel Xeon).", "bands that could complete a lower chain, in r²SCAN at the searches' cutoff, in our DFT code (111 atoms): 123 s on one H100."]}